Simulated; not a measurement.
{"formula": "NiTe2", "space_group": "C2/m", "property": "relaxed structure and ground state", "method": {"name": "PBE+U (U = 6.2 eV on Ni)", "program": "dft", "in_general": "The crystal is relaxed with density functional theory in a plane-wave PAW code, using PBE+U, with spin. That is PBE, a GGA functional, with Dudarev's U of 2.4 eV on V, 2.8 eV on Cr, 3.9 eV on Mn, 3.5 eV on Fe, 3.32 eV on Co, 6.2 eV on Ni, 4.38 eV on Mo and 6.2 eV on W. DFT starts from a learned potential's guess (PET-MAD or PET-OMat) where that lies near the starting structure, and from the starting structure too where the guess goes far. A few collinear magnetic orders are tried wherever a moment survives, and the relaxation keeps the starting symmetry unless such an order, or an order of the orbitals, lowers it. All this is at 0 K, for perfectly ordered crystals, without zero-point energy, spin–orbit coupling or long-range dispersion forces. Each U acts on the metal's d orbitals, made orthogonal to its neighbours' orbitals. The values are those that Wang et al. use (2021, Sci. Rep. 11, 15496), but we refitted V's, Cr's and Fe's to measured enthalpies, since theirs act on other orbitals and are too strong on these. With a U the d electrons can settle in several states. So where a magnetic ion's electrons have a choice of orbitals, or a magnet has little or no gap, the DFT code searches for the lowest state within the cell. Where its orbitals have less symmetry than the crystal, the atoms are free to follow.", "caveats": ["The U was chosen for oxides and halides, and favours moments. In our tests of r²SCAN+U the alloy FeAl, which has no magnetic order, got 2.7 μB on Fe."]}, "notes": ["The U was chosen for oxides and halides, and favours moments. In our tests of r²SCAN+U the alloy FeAl, which has no magnetic order, got 2.7 μB on Fe."], "caution": "Some of these results are doubtful; see the notes after them.", "structure": {"cell": {"a": 7.19, "b": 4.178, "c": 5.97, "beta": 113.39}, "sites": [["Ni", "2a", 0, 0, 0], ["Te", "4i", 0.4246, 0, 0.2446]], "relaxed_in": "PBE+U (U = 6.2 eV on Ni)", "starting_structure": "a measured one from the Crystallography Open Database", "before_relaxation": {"space_group": "P-3m1", "cell": {"a": 3.869, "c": 5.308}, "sites": [["Ni", "1a", 0, 0, 0], ["Te", "2d", "1/3", "2/3", 0.25]]}}, "values": {"volume_Å3_per_atom": 27.43, "density_g_per_cm3": 6.33, "band_gap_eV": 0.0, "magnetic_order": "ferromagnetic", "net_spin_moment_μB_per_formula_unit": 0.88, "largest_atomic_spin_moment_μB": 0.95}, "measured": ["The calculation began from the structure of COD 1539163 (Tengner, Zeitschrift für anorganische und allgemeine Chemie 239, 126, 1938)."], "notes_on_the_results": {"notes": ["Relaxed NiTe₂: space group C2/m, 3 atoms in the primitive cell, 27.43 Å³ per atom, 6.33 g/cm³", "The crystal began in space group P-3m1 with 3 atoms in the primitive cell, and lost some of that symmetry.", "Neighbours: Ni has 6 Te (4 at 2.72 and 2 at 2.81 Å) [NiTe₆ octahedron, angles 80 to 100°]. Te has 3 Ni (2 at 2.72 and 1 at 2.81 Å) and 1 Te at 2.80 Å.", "Formation energy: not given, since in PBE+U it is measured from an energy of Ni fitted to oxides and halides, which may not hold here. In our tests in r²SCAN+U such fitted energies put FeS₂, MoS₂, VN, WC and NiAl 0.3 to 0.6 eV per atom above their measured enthalpies.", "Energy above competing phases: not given, for the same reason.", "Magnetism: undecided, since the lowest states are too close to rank with confidence. One has opposed spins and no net moment, and the results here are for another, which is ferromagnetic, with a net moment of 0.88 μB per formula unit (μ₀M = 0.125 T). The moments within atomic spheres, whose radii are about 0.4 of each atom's shortest bond and so grow with it, are Ni 0.95 μB.", "This is the lowest state found from 16 collinear starts. On one structure from earlier in the search, far from the final one, rougher runs with fewer k-points give the states these energies in meV per Ni, by the share of Ni–Ni pairs that are opposed: 2/3 at 4.18 Å and none at 5.95 Å, −34; 2/3 at 4.18 Å and all at 5.95 Å, −33; parallel (1.2 μB on Ni), 0; none at 4.18 Å and all at 5.95 Å (1.2 μB on Ni), +80. With each relaxed and with the full k-points, the best other state lies 0.5 meV per Ni higher.", "Parallel spins gain 86 meV per Ni by a distortion that changes the crystal's symmetry, to which an opposed order led, and the comparison allows for that.", "Occupations of the d shells' natural orbitals, out of 1 for each spin, with U = 6.2 eV on Ni: Ni, majority 0.99 × 2, 0.98 × 2, 0.94 and minority 0.98 × 2, 0.97, 0.89, 0.11.", "These electrons may settle in several states, and this is the lowest that a search found in this cell. Their orbitals have less symmetry than the starting structure, and the atoms were free to follow.", "Band gap (PBE+U): none, so it is a metal. The density of states at the Fermi level, averaged over about 0.1 eV, is 0.45 per eV per atom. Its spin polarisation is 3%, in favour of the minority spin."], "on_the_method": {"caveats": ["Formation energy: not given, since in PBE+U it is measured from an energy of Ni fitted to oxides and halides, which may not hold here. In our tests in r²SCAN+U such fitted energies put FeS₂, MoS₂, VN, WC and NiAl 0.3 to 0.6 eV per atom above their measured enthalpies."]}}, "run_times": {"this_calculation": ["PBE+U single point, 29 runs: from 4 s (3 atoms, 144 k-points, spin-polarised) to 22 s (12 atoms, 144 k-points, spin-polarised, light settings) on 4 vCPUs (AMD EPYC), summing to 4.6 min.", "PBE+U single point, 3 runs (spin-polarised): from 10 s (3 atoms, 2,560 k-points) to 35 s (6 atoms, 2,304 k-points) on 16 vCPUs (AMD EPYC), summing to 78 s.", "PBE+U relaxation, 4 runs (3 atoms): from 10 s (700 k-points, 7 steps) to 32 s (700 k-points, spin-polarised, 7 steps) on 4 vCPUs (AMD EPYC), summing to 80 s.", "PBE+U relaxation, 14 runs: from 10 s (3 atoms, 3,757 k-points, 5 steps) to 11 min (12 atoms, 1,152 k-points, spin-polarised, 7 steps) on 16 vCPUs, summing to 18 min.", "PBE+U search for the lowest filling of the orbitals, 2 runs (spin-polarised, light settings): 5 s (6 atoms, 16 k-points) and 13 s (3 atoms, 36 k-points) on 4 vCPUs (AMD EPYC).", "PBE+U single point, 4 runs (spin-polarised, light settings): from 5 s (3 atoms, 450 k-points) to 7 s (3 atoms, 576 k-points) on 4 vCPUs (AMD EPYC), summing to 24 s.", "PBE+U single point with band energies (3 atoms, 2,560 k-points, bands at 690 k-points, spin-polarised): 12 s on 16 vCPUs (AMD EPYC).", "Together these used 5.5 vCPU-hours."]}}